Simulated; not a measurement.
{"formula": "TbCo2Si2", "space_group": "I4/mmm", "property": "surface energy and work function", "of": {"face": "(0 0 1)", "terminations": ["Tb, with Si at 1.26 Å beneath it as cut", "Si, with 2 Co at 1.17 Å beneath it as cut"]}, "method": {"name": "r²SCAN on a slab", "program": "our DFT code", "known_error": "In our r²SCAN tests, work functions were 0.2 eV too low on average and up to 0.7 (37 faces of 16 crystals), and five elements' mean surface energies within 21% of measurement; compounds' are untested."}, "notes": ["The slab has no spin, so any moment that Co would take up at the face is left out.", "The surface stress is rough: in our test on one face of a metal, it went from 0.8 to 1.9 N/m with the mesh and the thickness.", "The cut breaks 26.9 Tb–Co (3.11 Å), 26.9 Tb–Si (3.01 Å) and 6.7 Si–Si (2.53 Å) bonds per nm², for the two new faces together.", "The slab's two sides differ, so its energy and stress are their means, and any pair of numbers is in the order of the terminations.", "The slab is bare and stoichiometric. A learned potential (PET-OMat) chose its cut and starting positions, from which r²SCAN relaxed it, with its middle held. A reconstruction may have been missed, and no other thickness was tried.", "The remaining notes are on the crystal's structure and ground state.", "Tb is calculated as trivalent, with its 4f electrons held in the core, so their moment and levels are left out. Its PAW file is pslibrary's, regenerated with an added f projector that was set by agreement with VASP."], "values": {"mean_surface_energy_J_per_m2": 1.83, "work_function_eV": [2.88, 4.67], "mean_tensile_surface_stress_averaged_over_directions_N_per_m": 0.5, "outer_atoms_move_out_from_slab_middle_A": [{"Tb": -0.25}, {"Si": -0.14}]}, "structure": {"cell": {"a": 3.855, "c": 9.74}, "sites": [["Tb", "2a", 0, 0, 0], ["Co", "4d", 0, 0.5, 0.25], ["Si", "4e", 0, 0, 0.3701]], "relaxed_in": "r²SCAN", "starting_structure": "a measured one from the Crystallography Open Database", "slab": {"atoms": 15, "thickness_A": 14.6, "surface_cell": {"a": 3.85, "b": 3.85, "gamma": 90.0}}}, "ground_state": {"method": "r²SCAN", "program": "our DFT code", "energy_above_hull_meV_per_atom": 0, "magnetic_order_without_4f_moments": "none"}, "notes_on_the_results": {"notes": ["Another cut of this face gives 1.94 J/m²."]}, "run_times": {"this_property": ["The learned potential PET-OMat, first guess at the structure, which DFT may not use (5 atoms): 7 s on 4 vCPUs (Intel Xeon).", "The learned potential PET-OMat, screening and relaxations of candidate slabs, 3 runs (at most 112 atoms): from 32 s (1 face) to 2.2 min (13 faces) on 16 vCPUs (AMD EPYC), summing to 3.5 min.", "Our DFT code, r²SCAN relaxation in a fixed cell, 5 runs (cell with vacuum): from 20 s (15 atoms, 100 k-points, 5 steps) to 68 s (40 atoms, 40 k-points, 6 steps) on 16 vCPUs (AMD EPYC), summing to 3.4 min.", "Our DFT code, r²SCAN single point, 4 runs: from 34 s (5 atoms, 3,150 k-points) to 60 s (5 atoms, 2,835 k-points) on 4 vCPUs (AMD EPYC), summing to 3.0 min.", "Our DFT code, r²SCAN single point, 6 runs: from 25 s (10 atoms, 1,710 k-points) to 78 s (40 atoms, 90 k-points, cell with vacuum) on 16 vCPUs, summing to 4.7 min.", "Together these used 3.3 vCPU-hours.", "These runs were for 5 cuts of its faces together."]}}